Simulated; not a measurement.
{"formula": "RbPuO4", "space_group": "P2_1/c", "property": "magnetic ground state among collinear orders", "method": {"name": "r²SCAN+U (U = 1 eV on Pu)", "program": "dft", "known_error": "Our tests don't give its error for the magnetic order of a compound of Np or Pu, and it can choose the wrong order, or give one to a crystal that really has none."}, "notes": ["The moments are spins alone, and a site's is that within a sphere whose radius is about 0.4 of its atom's shortest bond.", "A label such as Pu1 counts that element's sites, in the structure's order.", "The values with spin–orbit coupling rest on a further run, with no atom moved and the spins started along c. All the others leave it out. A small change in an actinide's spin doesn't show that the coupling matters little.", "The moments on plutonium are the spins alone, without the orbital moment, which opposes the spin and is usually as large or larger. The real moments on plutonium, and their order, may be quite different, or they may vanish.", "With spin–orbit coupling a gap in r²SCAN+U is usually too narrow, so it needn't be nearer the real one than the gap without."], "caution": "Some of these results are doubtful; see the notes after them.", "values": {"magnetic_order": "ferrimagnetic", "kind_of_order_is_decided_in_this_method": true, "net_moment_μB_per_formula_unit": 0.0, "site_moments_μB": {"Pu1": 1.01, "Pu2": -1.0, "O1": 0.05, "O2": -0.06, "O3": -0.05, "O4": 0.05}, "with_spin_orbit": {"sizes_of_spin_moments_μB": {"Pu": 0.93}}, "without_it_on_the_same_k_points": {"sizes_of_spin_moments_μB": {"Pu": 1.0}}, "list_of_orders": [{"order": "spins opposed in all of the Pu1–Pu2 pairs at 4.06 Å, all at 4.10 Å and all of the Pu1–Pu1 pairs at 6.10 Å", "energy_meV_per_magnetic_atom": -9.0}, {"order": "the ground state's order (spins opposed in all of the Pu1–Pu2 pairs at 4.06 Å, all at 4.10 Å and none of the Pu1–Pu1 pairs at 6.10 Å)", "energy_meV_per_magnetic_atom": -8.9}, {"order": "spins opposed in half of the Pu1–Pu2 pairs at 4.06 Å, all at 4.10 Å and all of the Pu1–Pu1 pairs at 6.10 Å", "energy_meV_per_magnetic_atom": -7.0}, {"order": "parallel spins", "energy_meV_per_magnetic_atom": 0}]}, "structure": {"cell": {"a": 6.103, "b": 8.124, "c": 8.203, "beta": 91.08}, "sites": [["Rb", "4e", 0.4831, 0.2041, 0.2468], ["Pu", "2a", 0, 0, 0], ["Pu", "2c", 0, 0, 0.5], ["O", "4e", 0.0933, 0.5197, 0.2273], ["O", "4e", 0.1121, 0.2248, 0.0037], ["O", "4e", 0.2719, 0.5718, 0.5517], ["O", "4e", 0.273, 0.5543, 0.9399]], "relaxed_in": "r²SCAN+U (U = 1 eV on Pu)", "starting_structure": "a guess, made by putting other elements into another crystal's structure, and relaxing or resizing it with learned potentials"}, "ground_state": {"method": "r²SCAN+U", "program": "dft", "energy_above_hull_meV_per_atom": 12}, "notes_on_the_results": {"notes": ["By their coarse meshes of k-points, the list's energies can be several meV off.", "Its opposed Pu moments are equal, as in an antiferromagnet, and it counts as ferrimagnetic only because no symmetry relates their sites. Spins are opposed in all of the Pu1–Pu2 pairs at 4.06 Å and in all at 4.10 Å. The pairs that O bridges at over 140° are Pu–O–Pu at 4.06 Å (142°) and 4.10 Å (148°), all opposed.", "This is the lowest state found from 21 collinear starts. The list's distances and energies, per Pu, are from rougher runs with fewer k-points, on the structure relaxed from parallel spins. With the full k-points, and relaxed only where that promised a gain, this state lies 8.9 meV per Pu below parallel spins. Relaxing this order promised next to no gain, so its structure is the one to which the parallel start relaxed. The list leaves out further states, from −6.9 up.", "The electrons with a U may settle in several states, and this is the lowest that a search found in this cell."]}}